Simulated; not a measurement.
{"formula": "RbBe2P3O10", "space_group": "C2/c", "property": "Seebeck coefficient against doping and temperature", "of": {"carriers": "holes"}, "method": {"name": "Boltzmann equation at a constant relaxation time, on HSE06's bands with spin–orbit coupling, as our own script fitted them to its levels and r²SCAN's", "program": "The DFT code and BoltzTraP2 26.3.1", "known_error": "In our only tests with gaps over 1 eV in r²SCAN, on three oxides and TiCoSb, whose gaps reach 2.2 eV, it fell short of all 14 measured coefficients, typically by a third."}, "notes": ["BoltzTraP2 interpolated the bands from 121 k-points that symmetry leaves distinct, and misses further points near the edges by about 1 meV.", "Each mass is that of one parabolic band with as many holes and the same conductivity or Seebeck coefficient.", "The values without an axis are for grains of all orientations side by side. In so low a symmetry the axes are the conductivity's principal ones, which are found anew at each doping and temperature.", "While one sign of carrier conducts, the coefficient depends on how the relaxation time changes with energy, and not on its length. The second set of values has scattering in proportion to the density of states, which in doped crystals missed measurements by more, nearly always falling short, and sometimes had the wrong sign.", "Doping only moves the Fermi level in the static crystal's bands, which is crude at 10²¹ per cm³. Phonon drag and polarons are left out, and whether the crystal can be so doped or so heated isn't calculated.", "The remaining notes are on the crystal's structure and ground state.", "The gap in r²SCAN is typically 20 to 30% too narrow, by our tests."], "caution": "Some of these results are doubtful; see the notes after them.", "values": {"net_doping_per_cm3": [1e+18, 1e+19, 1e+20, 1e+21], "seebeck_coefficient_microvolt_per_K": {"300 K": [787, 589, 390, 188], "600 K": [799, 600, 402, 196], "900 K": [807, 608, 410, 205]}, "seebeck_coefficient_with_scattering_by_density_of_states_microvolt_per_K": {"300 K": [787, 588, 391, 198], "600 K": [813, 615, 416, 213], "900 K": [825, 626, 427, 224]}, "seebeck_coefficient_by_axis_microvolt_per_K": {"best conducting": {"300 K": [816, 617, 419, 217], "600 K": [813, 615, 416, 210], "900 K": [812, 614, 415, 209]}, "second": {"300 K": [758, 559, 360, 155], "600 K": [778, 579, 380, 174], "900 K": [790, 591, 392, 187]}, "third": {"300 K": [756, 558, 358, 150], "600 K": [774, 576, 378, 172], "900 K": [831, 633, 435, 241]}}, "conductivity_over_relaxation_time_1e18_per_ohm_m_s": {"300 K": [0.001, 0.01, 0.099, 0.9], "600 K": [0.0006, 0.006, 0.06, 0.55], "900 K": [0.00044, 0.0044, 0.044, 0.4]}, "conductivity_over_relaxation_time_by_axis_1e18_per_ohm_m_s": {"best conducting": {"300 K": [0.0015, 0.015, 0.15, 1.5], "600 K": [0.0011, 0.011, 0.11, 1.0], "900 K": [0.00083, 0.0083, 0.083, 0.78]}, "second": {"300 K": [0.0012, 0.012, 0.12, 0.99], "600 K": [0.00058, 0.0058, 0.057, 0.5], "900 K": [0.00039, 0.0039, 0.038, 0.34]}, "third": {"300 K": [0.00029, 0.0029, 0.029, 0.24], "600 K": [0.00014, 0.0014, 0.014, 0.12], "900 K": [9.8e-05, 0.00098, 0.0097, 0.088]}}, "fermi_level_below_the_valence_band_top_eV": {"300 K": [-0.2, -0.14, -0.08, -0.01], "600 K": [-0.43, -0.31, -0.19, -0.06], "900 K": [-0.66, -0.48, -0.31, -0.12]}, "conductivity_mass_in_electron_masses": {"300 K": [28, 28, 28, 31], "600 K": [47, 47, 47, 51], "900 K": [64, 64, 65, 70]}, "seebeck_mass_in_electron_masses": {"300 K": [9.7, 9.7, 9.6, 8.7], "600 K": [5.3, 5.3, 5.3, 4.7], "900 K": [3.8, 3.8, 3.7, 3.3]}, "highest_power_factor_over_relaxation_time_1e10_W_per_m_K2_s": {"300 K": 3.2, "600 K": 2.1, "900 K": 1.7}, "doping_at_that_power_factor_per_cm3": {"300 K": 9e+20, "600 K": 9e+20, "900 K": 1e+21}, "seebeck_coefficient_at_that_power_factor_microvolt_per_K": {"300 K": 199, "600 K": 204, "900 K": 205}, "gap_of_these_bands_eV": 7.6}, "structure": {"cell": {"a": 12.213, "b": 8.715, "c": 8.956, "beta": 117.4}, "sites": [["Rb", "4e", 0, 0.2001, 0.25], ["Be", "8f", 0.2438, 0.0438, 0.0623], ["P", "4e", 0, 0.6188, 0.25], ["P", "8f", 0.1828, 0.1849, 0.7467], ["O", "8f", 0.0486, 0.2709, 0.6523], ["O", "8f", 0.106, 0.4727, 0.8763], ["O", "8f", 0.1707, 0.0675, 0.8625], ["O", "8f", 0.1955, 0.115, 0.6018], ["O", "8f", 0.2246, 0.1893, 0.1629]], "relaxed_in": "r²SCAN", "starting_structure": "a measured one from the Crystallography Open Database"}, "ground_state": {"method": "r²SCAN", "program": "dft", "energy_above_hull_meV_per_atom": 0, "magnetic_order": "none"}, "notes_on_the_results": {"notes": ["The holes are so heavy that they may hop rather than move in bands, which the calculation assumes.", "The bands are r²SCAN's, corrected by a fit to HSE06's own levels at 36 k-points. Near the edges the fit misses a point that is left out of it by about 1 meV, on average.", "The bands have a gap of 7.60 eV, against a gap of 6.43 eV in r²SCAN with spin–orbit coupling.", "Within 0.3 eV of their top, the valence bands have maxima at the zone-boundary point k = (1, 0, 0) (one valley) and at the zone-boundary point k = (0, 0, 0.5) (one valley, 0.01 eV lower). Here k is in the reciprocal axes of the conventional cell. Valleys with a barrier of under 15 meV between them count as one.", "The highest power factor is sought among the dopings of 10¹⁷ to 10²¹ per cm³ that give the coefficient the carriers' own sign, and leave the Fermi level within 0.5 eV of the gap. At 900 K it is still rising at one of those limits."]}, "run_times": {"this_property": ["r²SCAN+SOC single point with band energies, 4 runs (32 atoms, 3×3×3 k-mesh): from 16 s (bands at 6 k-points) to 72 s (bands at 86 k-points) on 16 vCPUs (AMD EPYC), summing to 2.9 min.", "Gaussian-process model of a hybrid's correction to the bands, 3 runs: 1 to 2 s each on 4 vCPUs (AMD EPYC), summing to 4 s.", "HSE06+SOC single point with band energies, 4 runs (32 atoms, 12 k-points, light settings): from 60 s (bands at 6 k-points) to 1.8 min (bands at 9 k-points) on 32 vCPUs, summing to 5.7 min.", "BoltzTraP2, band interpolation and Boltzmann transport (32 atoms, 14 bands, 121 irreducible k-points): 4 s on 4 vCPUs (AMD EPYC).", "BoltzTraP2, band interpolation and search for valleys (32 atoms, 14 bands, 121 irreducible k-points): 2 s on 4 vCPUs (AMD EPYC).", "Together these used 3.8 vCPU-hours."]}}